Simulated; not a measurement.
{"formula": "ScMoAl2", "space_group": "Immm", "property": "Bader charges", "method": {"name": "r²SCAN, with Bader's analysis of the density", "program": "our DFT code", "known_error": "In our tests on over 100 crystals, our DFT code's and VASP's mean charges of an element differed by 0.01 e in the median, and by about 0.3 e at most, in perchlorates, where our DFT code's match a calculation with all the electrons."}, "notes": ["A Bader charge is not an oxidation state: in a salt it's usually smaller, and in an alloy it also counts how the atoms share the space.", "Our own script averages the atoms' charges, and gives any maximum of the density on a bond between two like atoms of a non-metal or metalloid to those atoms.", "Electrons between the atoms, as in an electride, count as an atom's unless the density has a maximum there."], "values": {"mean_charges_e": {"Sc": 1.36, "Mo": -1.29, "Al": -0.04}, "mean_basin_volumes_Å3": {"Sc": 10.7, "Mo": 24.0, "Al": 15.9}}, "structure": {"cell": {"a": 3.834, "b": 4.245, "c": 8.182}, "sites": [["Sc", "2a", 0, 0, 0], ["Mo", "2c", 0.5, 0.5, 0], ["Al", "4j", 0.5, 0, 0.2551]], "relaxed_in": "r²SCAN", "starting_structure": "a calculated one from the Alexandria database"}, "ground_state": {"method": "r²SCAN", "program": "our DFT code", "energy_above_hull_meV_per_atom": 94, "magnetic_order": "none"}, "run_times": {"this_property": ["Our DFT code, r²SCAN single point with Bader charges (4 atoms, 3,072 k-points): 21 s on 4 vCPUs (Intel Xeon)."]}}